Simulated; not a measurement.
{"fragment": "OSiO", "formula": "SiO2", "face": "C54-TiSi₂(111)", "about": "Part of a survey of atoms and small clusters of C, B, Si and P, some with N or O, which a precursor or co-reactant might leave in the thermal atomic layer deposition of TiSi2 on itself. The slab was cut from the crystal at rev-vdW-DF2's lattice (a = 4.805, b = 8.267, c = 8.541 Å), and is 6.9 Å thick, with its lowest 42% of atoms held and Si outermost. In rev-vdW-DF2 it had the lowest surface energy of 26 endings of 9 low-index faces that aren't polar, each in its smallest cell, at chemical potentials midway between those of the film's equilibria with its two neighbouring solids. In rev-vdW-DF2's tests of this slab with Cl, CO and an adatom, a finer k-mesh than the energies' moved an energy of adsorption by up to 0.01 eV (1.1%), a wider cell (where the site was the same) by 0.006 eV (0.5%), and more held layers by 0.04 eV (3.5%), where the percentages are of those energies' mean size. The film is taken to be this form of the crystal, though it may grow in another, or be amorphous.", "method": "Plane-wave PAW DFT. rev-vdW-DF2 made the structures and vibrations, from starts that learned potentials proposed, and r²SCAN+rVV10, optB88-vdW and RPBE are single points on those structures. optB88-vdW is close kin to rev-vdW-DF2, so their agreement shows little, and RPBE has no dispersion, so it binds large fragments too weakly. A star marks what is adsorbed. Each fragment is alone in its cell on a clean face, where a film that grows is crowded and rough. Energies are electronic, with no zero-point energy unless they say so. The slab is Ti24Si48, with its lowest 30 atoms held, in a cell of 1.36 nm² by 22.5 Å, with a dipole correction. Its k-mesh is 2×2 shifted for structures and 3×3 for energies, which are extrapolated from a Gaussian smearing of 0.2 eV. Each energy had a search for lower electronic states. rev-vdW-DF2's also tested for a magnet, and the other methods have spin only where it found one. Free molecules and solids were relaxed in rev-vdW-DF2 too, in cells and meshes of their own, and each method has one cutoff for them and the slab. Atoms count as bonded within 1.22 times the sum of their covalent radii plus 0.1 Å, and hollows of different stacking aren't told apart. Wavenumbers are with the slab held still, so by the reduced mass the stretch of a bond to one of its atoms is too low, by up to about half where that atom is much the lighter.", "search": "The learned potential PET-MAD relaxed 112 starts, which were made by docking it at random sites. It then tried 64 changes to the lowest. Another learned potential relaxed 144 more starts. DFT relaxed 5 of the proposed structures.", "known_errors": ["Against 9 binding energies of H, O and small molecules on Ru, Rh and Ir, derived from measurements, the mean absolute error was 0.33 eV (29% of the mean size) in rev-vdW-DF2, 0.49 (43%) in r²SCAN+rVV10, 0.33 (29%) in optB88-vdW and 0.29 (25%) in RPBE. In rev-vdW-DF2, all of them were too strong. RPBE's error is mostly that of NH₃ and two alkanes, which it binds too weakly or not at all. In rev-vdW-DF2, 7 differences between them of over 0.2 eV (0.61 on average) were 25% off, and 100% had the right sign. So rev-vdW-DF2 missed our pass mark (0.2 eV and 25%, with differences under 50% off and 85% right in sign). Trends between faces are barely tested. No measured case had a halogen, a precursor or a large ligand, or was on Mo or a compound.", "No measured case had B, Si, P, a bare cluster or a C–C scission, and the error in an energy of formation grows with each atom.", "A random 75 early fragments were searched again, about three times as hard and from another seed. In rev-vdW-DF2 that found a state over 0.1 eV lower (3% of a mean formation energy) in 6 of them, by at most 0.8 eV. The larger ones among them had had about 50 to 65 starts on PET-MAD, where later ones have 112."], "formation_energy_eV": {"reaction": "2 H2O(g) + SiH4(g) → OSiO* + 4 H2(g)", "rev-vdW-DF2": -2.21, "r²SCAN+rVV10": -2.05, "optB88-vdW": -2.38, "RPBE": -1.29, "range": "1.09 eV, 55% of their mean size (0.33 eV without RPBE)", "signs": "agree"}, "in_rev-vdW-DF2": {"bonded": "O to 1 Si and 1 Ti; Si to 2 Si and 1 Ti; O to 1 Si", "bonds_to_the_slab_Å": {"O1–Si(s)": [1.72], "O1–Ti(s)": [2.24], "Si2–Si(s)": [2.54, 2.89], "Si2–Ti(s)": [2.88], "O3–Si(s)": [1.7]}, "own_bonds_Å": {"O1–Si2": 1.77, "Si2–O3": 1.69}, "bader_charge_e": -1.76, "bader_charges_e": {"O1": -1.6, "Si2": 1.46, "O3": -1.62}, "work_function_eV": {"clean": 4.68, "with_it": 4.85}, "d_band_centre_of_the_bonded_atoms_when_clean_eV": 1.13, "largest_move_of_a_slab_atom_Å": 0.37, "poses_and_their_eV_above_it_on_the_structures_mesh": [["O to 1 Si and 1 Ti; Si to 2 Si and 1 Ti; O to 1 Si", 0.0], ["O to 1 Si and 2 Ti; Si to 1 Si and 2 Ti; O to 1 Si and 1 Ti", 0.06], ["O to 1 Si; Si to 2 Si and 1 Ti; O to 1 Si and 1 Ti", 0.12], ["O to 1 Si and 1 Ti; Si to 4 Si and 2 Ti; O to 1 Si", 0.18], ["O to 1 Si; Si to 4 Si and 2 Ti; O to 1 Si and 1 Ti", 0.18]], "structure_Å": "O1 0.00 0.00 1.01; Si2 1.66 0.08 1.62; O3 1.99 1.73 1.74; Ti(s) 0.68 0.64 -1.03; Si(s) -0.86 -1.14 0.07; Si(s) 2.63 -0.87 -0.52; Si(s) 2.00 2.62 0.29"}, "run_times": ["a search for a fragment's poses with the learned potential PET-MAD (75 atoms): 294 s on 16 vCPUs (AMD EPYC).", "relaxations with a learned potential, and not DFT (75 atoms): 22 s on one shared H100.", "rev-vdW-DF2 relaxation of a slab, 6 runs (72 to 75 atoms): 25 to 86 s each on 16 vCPUs (AMD EPYC, Intel Xeon).", "rev-vdW-DF2 single point on a slab, with a search for lower electronic states, 4 runs (72 to 75 atoms): 15 to 633 s each on 16 vCPUs (AMD EPYC, Intel Xeon).", "r²SCAN+rVV10 single point on a slab, with a search for lower electronic states, 2 runs (72 to 75 atoms): 68 to 127 s each on 16 vCPUs (AMD EPYC, Intel Xeon).", "optB88-vdW single point on a slab, with a search for lower electronic states, 2 runs (72 to 75 atoms): 23 to 36 s each on 16 vCPUs (AMD EPYC).", "RPBE single point on a slab, with a search for lower electronic states, 2 runs (72 to 75 atoms): 31 to 118 s each on 16 vCPUs (AMD EPYC, Intel Xeon).", "rev-vdW-DF2 force constants of an adsorbate by finite differences in the DFT code (75 atoms): 568 s on 16 vCPUs (Intel Xeon)."]}